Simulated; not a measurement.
{"formula": "Hf6RhIn2", "space_group": "P-62m", "property": "optical response and colour of a metal", "method": {"name": "r²SCAN", "program": "dft", "known_error": "In our tests on 21 metals, its reflectance near 633 nm missed the measured one by 4 percentage points in the median, but by 19 to 28 in copper, TiN and AuAl₂, and in an earlier test by 38 in VN."}, "notes": ["The spectrum is that of independent particles, without local fields or spin–orbit coupling. The free electrons' damping isn't calculated, but taken as 0.1 eV. The transitions between bands are smeared by 0.1 eV, and their lifetimes, which would smooth peaks and dips, are left out.", "A reflectance is a flat surface's at normal incidence, and the colour is that of its mirror reflection in daylight. They and ε are means over polarisations. The film is free-standing and has that mean ε, and the sunlight is AM1.5G. The sphere is far smaller than the wavelength, and a value for a range is a mean over photon energy.", "The lowest plasmon is taken as the first energy at which ε₁ rises through zero with an ε₂ under 2, or under 5 if that zero is sharp. The strongest peak of energy loss can lie far higher. Over 8 eV ε₁ often grazes zero, so the plasmon can be many eV wide, and another zero could have counted. Its energy hasn't been tested against measurement."], "structure": {"cell": {"a": 8.09, "c": 3.372}, "sites": [["Hf", "3f", 0.3906, 0, 0], ["Hf", "3g", 0.7469, 0, 0.5], ["Rh", "1a", 0, 0, 0], ["In", "2d", "1/3", "2/3", 0.5]], "relaxed_in": "r²SCAN", "starting_structure": "a calculated one from the Alexandria database"}, "values": {"unscreened_plasma_energy_of_free_electrons_eV": 3.49, "least_unscreened_plasma_energy_over_polarisations_eV": 1.97, "polarisation_of_plasmon_and_onset": "along c", "lowest_plasmon_eV": 14.89, "interband_onset_eV": null, "reflectance_percent": {"450 nm": 48, "550 nm": 50, "633 nm": 50, "650 nm": 51}, "permittivity_at_633_nm": {"ε1": 2.6, "ε2": 18}, "interband_ε2": {"0.5 eV": 47, "0.75 eV": 32, "1 eV": 25, "1.25 eV": 21, "1.5 eV": 19, "2 eV": 17, "3 eV": 11, "5 eV": 9.8}, "colour_CIELAB": {"L*": 76, "a*": -1, "b*": 2, "C*": 2}, "sunlight_absorbed_by_an_opaque_piece_percent": 46, "daylight_through_a_10_nm_film_percent": 26, "width_of_hyperbolic_range_eV": 0.0, "absorption_of_a_small_sphere_in_water_um2_per_um3": {"400 to 700 nm": 16, "700 to 1350 nm": 5.8}, "mean_interband_ε2_from_800_to_2500_nm": 27}, "ground_state": {"method": "r²SCAN", "program": "dft", "energy_above_hull_meV_per_atom": 5, "magnetic_order": "none"}, "notes_on_the_results": {"notes": ["The free electrons' plasma energy is 3.49 eV (2.0 across c and 5.4 along c). The plasmon is given for light polarised along c, where the crystal conducts best. That polarisation's ε₁ first rises through zero at 2.03 eV, but with an ε₂ of 14 that is too damped to count as a plasmon. The lowest zero that is sharp, or has little loss, is the plasmon at 14.89 eV.", "For light polarised along c, the ε₂ of the transitions between bands is already over 1 at 0.3 eV, the lowest energy that is looked at, so no onset is given. A clear window, in which it stays under 1 just above the plasmon, is looked for only where the plasmon lies under 5 eV.", "At 633 nm, by axis, ε is 4.5 + 20i across c and −1.3 + 14i along c.", "The absorption of a small sphere of it in water has no strong, clear peak between 0.5 and 5 eV, but rises to 50 μm² per μm³ by 5 eV. The sphere's plasmon needs ε₁ near −3.5 and a small ε₂.", "From 0.55 eV to 2.03 eV, ε₁ is negative for one polarisation and positive for another, and that is the widest of several such stretches. But to count as hyperbolic it has to be larger in size than ε₂ in both, and no such range is 0.05 eV wide. Within that stretch it comes nearest at 1.39 eV, where ε is 6.6 + 21i across c and −5.5 + 17i along c."]}, "run_times": {"this_property": ["r²SCAN single point with independent-particle optics (9 atoms, 351 k-points, 193 bands, k·p interpolation between the k-points): 1.9 min on 4 vCPUs (Intel Xeon)."]}}